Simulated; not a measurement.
{"formula": "FeGeOSe", "space_group": "Pca2_1", "property": "orbital make-up of the electronic states", "method": {"name": "r²SCAN+rVV10, with Löwdin's projections of the states", "program": "our DFT code", "known_error": "In our tests on 61 crystals, our DFT code and VASP agreed within 0.05 eV on a centre and 1 point on a share nine times in ten, but another choice of orbitals often changes a share by 10 to 60% of itself, and typically moves a centre by 0.1 eV, or by 0.3 for an early metal's d and 0.7 for a metal's p."}, "notes": ["Our DFT code projects the states on free atoms' orbitals, made orthogonal by Löwdin's method, and our own script averages over energy, so counts and shares are approximate.", "A shell's centre is the mean energy of the middle 80% of its filled states, over all its element's atoms, and its marks are the means around their 10% and 90% points. Its count includes its share of the bonds, so a formally empty shell has one too.", "What a shell has below the lowest energy that is counted, as in the 2s bands of N, O and F, is left out, so its count can be short.", "Energies are from the valence-band top, and states are counted down to −12 eV, or −17 for Ge 4s. A shell may have gaps between its marks, so its centre is a mean and needn't be a level. Weight in a distant band can pull a mark far out, and the centre too.", "The shares of the highest filled and the lowest empty state are means over any states that are degenerate with them. Those within 0.3 eV can differ, since a flatter band nearby can outweigh that state.", "The rest of the states lies in shells that aren't named, such as most elements' outer s, or in no orbital, as between the atoms. Most metals' empty p shells aren't projected on, so their neighbours' counts and shares take in part of that weight.", "These states are calculated without spin–orbit coupling, which would split Se 4p.", "The remaining notes are on the crystal's structure and ground state.", "Without a U, the gap in r²SCAN+rVV10 of a compound with moments on an open d shell can be several times too narrow.", "r²SCAN+rVV10 can choose the wrong magnetic order, or give one to a crystal that really has none."], "caution": "The crystal's structure or ground state is in some doubt; see the notes after the results.", "structure": {"cell": {"a": 5.726, "b": 8.923, "c": 5.711}, "sites": [["Fe", "4a", 0.0874, 0.049, 0], ["Ge", "4a", -0.0034, 0.6829, 0.1286], ["O", "4a", 0.0878, 0.0997, 0.6708], ["Se", "4a", 0.0656, 0.7166, 0.6871]], "relaxed_in": "r²SCAN+rVV10", "starting_structure": "a calculated one from the Open Quantum Materials Database"}, "values": {"filled_shells": {"Fe 3d": {"electrons_per_atom": 6.3, "centre_eV": -3.36, "lower_mark_eV": -6.4, "upper_mark_eV": -0.7}, "Ge 4s": {"electrons_per_atom": 1.8, "centre_eV": -6.81, "lower_mark_eV": -10.6, "upper_mark_eV": -1.3}, "Ge 4p": {"electrons_per_atom": 1.6, "centre_eV": -3.54, "lower_mark_eV": -6.4, "upper_mark_eV": -1.0}, "O 2p": {"electrons_per_atom": 5.1, "centre_eV": -5.94, "lower_mark_eV": -8.1, "upper_mark_eV": -2.6}, "Se 4p": {"electrons_per_atom": 4.5, "centre_eV": -3.18, "lower_mark_eV": -6.7, "upper_mark_eV": -1.1}}, "shares_within_0.3_eV_of_the_valence_band_top_percent": {"Fe 3d": 68, "Se 4p": 14, "Ge 4p": 8, "Ge 4s": 4, "O 2p": 4, "the rest": 3}, "shares_within_0.3_eV_of_the_conduction_band_bottom_percent": {"Fe 3d": 77, "Ge 4p": 8, "O 2p": 4, "Se 4p": 3, "the rest": 7}, "shares_of_the_highest_filled_state_percent": {"Se 4p": 39, "Fe 3d": 30, "Ge 4p": 17, "Ge 4s": 10, "O 2p": 2, "the rest": 3}, "shares_of_the_lowest_empty_state_percent": {"Fe 3d": 62, "Ge 4p": 21, "Se 4p": 4, "O 2p": 3, "the rest": 10}}, "ground_state": {"method": "r²SCAN+rVV10", "program": "our DFT code", "energy_above_hull_meV_per_atom": 224, "magnetic_order": "antiferromagnetic"}, "notes_on_the_results": {"notes": ["The remaining notes are on the crystal's structure and ground state.", "The crystal's relaxation moved far from the starting structure."]}, "run_times": {"this_property": ["Our DFT code, r²SCAN+rVV10 single point with density of states (32 atoms, 75 k-points, 400-point k-mesh for the density of states, spin-polarised): 6.2 min on 16 vCPUs (AMD EPYC)."]}}